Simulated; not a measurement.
{"formula": "BeAl2SiN4", "space_group": "I-42m", "property": "infrared spectrum", "method": {"name": "r²SCAN, from the harmonic vibrations at Γ and the Born charges", "program": "dft", "known_error": "In our tests of r²SCAN on 200 measured infrared and Raman lines of 41 crystals, half of the frequencies were within 1.6% and nine in ten within 7%, soft ones worst, but no intensity was compared with a measurement."}, "notes": ["By symmetry, the optical modes are 2A1 + 2B1, seen in Raman spectra alone; 4B2 + 6E, seen in both Raman and infrared spectra; and A2, seen in neither.", "Only a few kinds of bond are examined in naming a mode's motion, so it may also stretch others.", "The lines are at their harmonic, transverse frequencies. Stability away from Γ wasn't calculated. Intensities are areas, averaged over directions and for a mole of the formula as it's written. A relative one has the largest as 100, and is null where symmetry forbids the line. Brackets give the direction of the field that is absorbed. Only the main shares of the kinetic energy are given.", "The remaining notes are on the crystal's structure and ground state.", "The gap in r²SCAN is typically 20 to 30% too narrow, by our tests."], "structure": {"cell": {"a": 4.22, "c": 8.446}, "sites": [["Be", "2a", 0, 0, 0], ["Al", "4d", 0, 0.5, 0.25], ["Si", "2b", 0, 0, 0.5], ["N", "8i", 0.2435, 0.2435, 0.3831]], "relaxed_in": "r²SCAN", "starting_structure": "a calculated one from the Alexandria database"}, "values": {"infrared_active_lines": 10, "strongest_line_cm-1": 727, "its_intensity_km_per_mol": 3237, "total_intensity_km_per_mol": 8733, "highest_polar_longitudinal_frequency_cm-1": 1013, "lines": [{"frequency_cm-1": 385, "symmetry": "B1", "relative_intensity": null, "raman_active": true, "kinetic_energy": "Al 89%"}, {"frequency_cm-1": 394, "symmetry": "E (⊥ c)", "relative_intensity": 4, "raman_active": true, "kinetic_energy": "Al 40%, N 27%, Si 26%"}, {"frequency_cm-1": 459, "symmetry": "E (⊥ c)", "relative_intensity": 7, "raman_active": true, "kinetic_energy": "Al 63%, N 32%"}, {"frequency_cm-1": 498, "symmetry": "B2 (∥ c)", "relative_intensity": 0, "raman_active": true, "kinetic_energy": "Be 48%, Si 43%"}, {"frequency_cm-1": 540, "symmetry": "E (⊥ c)", "relative_intensity": 32, "raman_active": true, "kinetic_energy": "Be 69%, N 19%", "motion": "stretches Be–N"}, {"frequency_cm-1": 620, "symmetry": "B2 (∥ c)", "relative_intensity": 37, "raman_active": true, "kinetic_energy": "N 76%", "motion": "stretches Be–N"}, {"frequency_cm-1": 630, "symmetry": "A1", "relative_intensity": null, "raman_active": true, "kinetic_energy": "N 100%"}, {"frequency_cm-1": 639, "symmetry": "E (⊥ c)", "relative_intensity": 3, "raman_active": true, "kinetic_energy": "N 32%, Si 26%, Al 25%"}, {"frequency_cm-1": 672, "symmetry": "B2 (∥ c)", "relative_intensity": 6, "raman_active": true, "kinetic_energy": "Al 50%, Be 27%"}, {"frequency_cm-1": 708, "symmetry": "A2", "relative_intensity": null, "raman_active": false, "kinetic_energy": "N 100%"}, {"frequency_cm-1": 727, "symmetry": "E (⊥ c)", "relative_intensity": 100, "raman_active": true, "kinetic_energy": "N 73%, Al 22%"}, {"frequency_cm-1": 794, "symmetry": "E (⊥ c)", "relative_intensity": 36, "raman_active": true, "kinetic_energy": "N 78%, Si 20%", "motion": "stretches Si–N"}, {"frequency_cm-1": 806, "symmetry": "B1", "relative_intensity": null, "raman_active": true, "kinetic_energy": "N 89%"}, {"frequency_cm-1": 818, "symmetry": "B2 (∥ c)", "relative_intensity": 46, "raman_active": true, "kinetic_energy": "N 66%, Si 26%", "motion": "stretches Si–N"}, {"frequency_cm-1": 821, "symmetry": "A1", "relative_intensity": null, "raman_active": true, "kinetic_energy": "N 100%", "motion": "stretches Si–N"}]}, "ground_state": {"method": "r²SCAN", "program": "dft", "energy_above_hull_meV_per_atom": 50, "magnetic_order": "none"}, "notes_on_the_results": {"notes": ["The Born charges, as means over directions and each element's atoms, are 1.78 for Be, 2.58 for Al, 3.06 for Si and −2.50 for N."]}, "run_times": {"this_property": ["r²SCAN DFPT Γ-point phonons, permittivity and Born charges with their ground state (8 atoms, 128 k-points, further k-points of its own for the field's response): 20 s on 4 vCPUs (Intel Xeon Platinum 8124M)."]}}